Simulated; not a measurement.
{"formula": "TlBi(SO4)2", "space_group": "R-3", "property": "orbital make-up of the electronic states", "method": {"name": "r²SCAN, with Löwdin's projections of the states", "program": "our DFT code", "known_error": "In our tests on 61 crystals, our DFT code and VASP agreed within 0.05 eV on a centre and 1 point on a share nine times in ten, but another choice of orbitals often changes a share by 10 to 60% of itself, and typically moves a centre by 0.1 eV, or by 0.3 for an early metal's d and 0.7 for a metal's p."}, "notes": ["Our DFT code projects the states on free atoms' orbitals, made orthogonal by Löwdin's method, and our own script averages over energy, so counts and shares are approximate.", "A shell's centre is the mean energy of the middle 80% of its filled states, over all its element's atoms, and its marks are the means around their 10% and 90% points. Its count includes its share of the bonds, so a formally empty shell has one too.", "What a shell has below the lowest energy that is counted, as in the 2s bands of N, O and F, is left out, so its count can be short.", "Energies are from the valence-band top, and states are counted down to −12 eV, or −17 for Tl 6s and Bi 6s. A shell may have gaps between its marks, so its centre is a mean and needn't be a level. Weight in a distant band can pull a mark far out, and the centre too.", "The shares of the highest filled and the lowest empty state are means over any states that are degenerate with them. Those within 0.3 eV can differ, since a flatter band nearby can outweigh that state.", "The rest of the states lies in shells that aren't named, such as most elements' outer s, or in no orbital, as between the atoms.", "These states are calculated without spin–orbit coupling, which would split Bi 6p and Tl 6p.", "The remaining notes are on the crystal's structure and ground state.", "With spin–orbit coupling a gap in r²SCAN is usually too narrow, so it needn't be nearer the real one than the gap without."], "structure": {"cell": {"a": 5.114, "c": 24.603}, "sites": [["Tl", "3a", 0, 0, 0], ["Bi", "3b", 0, 0, 0.5], ["S", "6c", 0, 0, 0.2451], ["O", "6c", 0, 0, 0.304], ["O", "18f", -0.0066, 0.2705, 0.2237]], "relaxed_in": "r²SCAN", "starting_structure": "a calculated one from the Alexandria database"}, "values": {"filled_shells": {"Tl 6s": {"electrons_per_atom": 2.0, "centre_eV": -1.94, "lower_mark_eV": -4.1, "upper_mark_eV": -0.4}, "Tl 6p": {"electrons_per_atom": 0.4, "centre_eV": -3.49, "lower_mark_eV": -7.5, "upper_mark_eV": -1.4}, "Bi 6s": {"electrons_per_atom": 1.9, "centre_eV": -8.22, "lower_mark_eV": -11.2, "upper_mark_eV": -1.1}, "Bi 6p": {"electrons_per_atom": 1.1, "centre_eV": -5.46, "lower_mark_eV": -9.1, "upper_mark_eV": -1.9}, "S 3p": {"electrons_per_atom": 1.2, "centre_eV": -6.27, "lower_mark_eV": -7.4, "upper_mark_eV": -4.1}, "O 2p": {"electrons_per_atom": 4.9, "centre_eV": -3.09, "lower_mark_eV": -7.3, "upper_mark_eV": -0.6}}, "shares_within_0.3_eV_of_the_valence_band_top_percent": {"O 2p": 84, "Bi 6s": 8, "Tl 6s": 5, "the rest": 2}, "shares_within_0.3_eV_of_the_conduction_band_bottom_percent": {"Bi 6p": 58, "Tl 6p": 13, "O 2p": 10, "S 3p": 3, "the rest": 15}, "shares_of_the_highest_filled_state_percent": {"O 2p": 73, "Bi 6s": 12, "Tl 6s": 12, "the rest": 2}, "shares_of_the_lowest_empty_state_percent": {"Bi 6p": 54, "Tl 6p": 19, "O 2p": 7, "S 3p": 3, "the rest": 17}}, "ground_state": {"method": "r²SCAN", "program": "our DFT code", "energy_above_hull_meV_per_atom": 20, "magnetic_order": "none"}, "notes_on_the_results": {"notes": ["The remaining notes are on the crystal's structure and ground state.", "The crystal lies 20 meV per atom above another structure of this formula, in space group C2/c.", "Without spin–orbit coupling, a wide gap in r²SCAN of an oxide of Bi is typically within about 10% of the measured edge of absorption."]}, "run_times": {"this_property": ["Our DFT code, r²SCAN single point with density of states (12 atoms, 6×6×6 k-mesh, 13×13×13 k-mesh for the density of states): 31 s on 16 vCPUs (Intel Xeon)."]}}